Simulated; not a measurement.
{"formula": "InVO2", "space_group": "C2/m", "property": "magnetic ordering temperature, exchange couplings and magnons", "method": {"name": "r²SCAN linear response, with a classical Monte Carlo", "program": "The DFT code and UppASD 6.0.2"}, "notes": ["These values belong to the calculated collinear order, which may well not be the real one, and another order would have others.", "The spins are turned slightly, with all the electrons free to relax, and the energy is mapped on E = −Σ J e·e over pairs of unit vectors, so a positive J favours parallel spins.", "The response leaves out the U with which the crystal was relaxed.", "The model leaves out anisotropy, which can hold a collinear order against a small gain.", "The Curie–Weiss temperature is much rougher than an ordering temperature, and can have the wrong sign where couplings compete.", "A coupling's neighbours are the number of such pairs that an atom of its first site has, on average.", "The remaining notes are on the crystal's structure and ground state.", "r²SCAN+U can choose the wrong magnetic order, or give one to a crystal that really has none.", "With a U, an order of the d orbitals can distort a crystal far more than it really does."], "caution": "Some of these results are doubtful; see the notes after them.", "structure": {"cell": {"a": 5.282, "b": 2.987, "c": 6.779, "beta": 103.67}, "sites": [["In", "2a", 0, 0, 0], ["V", "2d", 0, 0.5, 0.5], ["O", "4i", 0.1122, 0, 0.3421]], "relaxed_in": "r²SCAN+U (U = 1 eV on V)", "starting_structure": "a calculated one from the Alexandria database"}, "values": {"neel_temperature_K": null, "mean_field_temperature_K": null, "curie_weiss_temperature_K": -6.9, "model_keeps_the_order": false, "magnon_bandwidth_meV": null, "mean_spins_with_what_they_induce_μB": {"V": 1.85}, "chief_couplings": [{"pair": "V–V", "distance_Å": 2.99, "neighbours": 2, "spins": "parallel", "J_meV": 15.0}, {"pair": "V–V", "distance_Å": 3.03, "neighbours": 4, "spins": "opposed", "J_meV": -8.3}, {"pair": "V–V", "distance_Å": 5.2, "neighbours": 4, "spins": "opposed", "J_meV": 0.7}, {"pair": "V–V", "distance_Å": 6.07, "neighbours": 4, "spins": "parallel", "J_meV": -0.39}, {"pair": "V–V", "distance_Å": 9.03, "neighbours": 4, "spins": "opposed", "J_meV": 0.1}, {"pair": "V–V", "distance_Å": 9.03, "neighbours": 4, "spins": "parallel", "J_meV": -0.06}]}, "ground_state": {"method": "r²SCAN+U", "program": "dft", "energy_above_hull_meV_per_atom": 47, "magnetic_order": "antiferromagnetic", "kind_of_order_is_decided_in_this_method": false}, "notes_on_the_results": {"notes": ["An oxide or a halide without a gap is often a false metal, whose couplings can be far from the real crystal's.", "In this calculation it is a metal.", "All of one atom's couplings add up to: V +58.9 meV. In such a sum each counts as positive where it favours this order. The model fades them out between 12 and 24 Å, and each sum is of the faded ones, though the chief couplings are given whole. In the model, parallel spins lie 30 meV per spin above this order, with the structure held.", "Cooled in UppASD, the model ends in another collinear order, 0.34 meV per spin below this order. That gain is 1.1% of the cooled state's energy. In that state the V–V pairs at 6.78 Å that are opposed in this order have a mean cosine of +1.00, and the V–V pairs at 9.03 Å that are opposed in this order have a mean cosine of +1.00.", "In a classical Monte Carlo (UppASD) the cooled state orders at 115 K, against 230 K in mean field. Since that state isn't the collinear order that was calculated, neither of its temperatures is given as a value. In one direction its order has next to no stiffness, since its layers or chains are hardly coupled or since couplings cancel, and a lone layer or chain of such spins never quite orders. So the Monte Carlo's figure is only an estimate: the temperature at which the order spreads across the finite sample that was simulated, or across one of its layers. Whether and where the real crystal orders would depend on its anisotropy and on quantum fluctuations, which are left out.", "The response is on a k-mesh of 960 points, with a smearing of 0.1 eV.", "A metal's distant couplings converge slowly. In our test on 142 metals of up to 16 atoms, by the force theorem, a k-mesh 1.5 times as fine, with the couplings faded out by 36 Å, changed the mean-field temperature by a median 1%. It changed those stiffnesses and magnon speeds that we would give as values by a median 3%, and one in ten by over 14%, and it reversed the order's stability against small turns in 9 of the metals.", "The remaining notes are on the crystal's structure and ground state.", "The crystal's relaxation began in space group R-3m with 4 atoms in the primitive cell, and didn't keep that symmetry.", "The magnetic order is undecided, since the states that were compared may fill their orbitals differently.", "Against the structure on which the magnetic orders were first compared, the lowest one's relaxation strains the crystal by up to 1.8%.", "The crystal comes out as a metal with its U, which suits insulators: a U favours moments, and an order of charges or orbitals that would open a gap can be missed."]}, "run_times": {"this_property": ["r²SCAN single point (8 atoms, 144 k-points, spin-polarised, light settings): 15 s on 4 vCPUs (AMD EPYC).", "r²SCAN single point with exchange couplings (8 atoms, 960 k-points, spin-polarised): 5.4 min on 8 vCPUs (Intel Xeon).", "UppASD, classical Heisenberg Monte Carlo temperature scan with the model's ground state (2 spins and 1,148 couplings per cell, supercells of some thousands of spins): 12 min on 2 vCPUs (AMD EPYC).", "Together these used 69 vCPU-minutes."]}}